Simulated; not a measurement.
{"formula": "Lu3AlO6", "space_group": "R-3", "property": "quasiparticle band gap", "method": {"name": "G₀W₀ from r²SCAN with the DFT code's correction for the incomplete basis and the self-energy's off-diagonal terms, without phonons or spin–orbit coupling, but for the values that name the coupling", "program": "The DFT code, with the basis correction and the off-diagonal terms from", "known_error": "In our tests on 3 compounds of Lu, G₀W₀ from r²SCAN with the basis correction and the self-energy's diagonal alone was 0.5 eV (8%) wider than the one measured band gap, of 5.79 eV. It lay from 0 to 0.12 eV below the 2 measured optical gaps, which excitons can lower, and differed from them by 4% in the median. Spin–orbit coupling was included in 2 of those tests. This record also has the off-diagonal terms, which usually narrow the gaps of Lu's oxides. With them and with spin–orbit coupling, in one compound of Lu, G₀W₀ from r²SCAN was 0.1 eV (1%) wider than the one measured band gap, of 5.79 eV."}, "notes": ["For the gap with spin–orbit coupling, each band edge is moved as the coupling moves it in r²SCAN.", "r²SCAN puts lutetium's filled 4f level too high, so the change that the coupling makes there may be far too large.", "Excitons absorb light below this gap: by some tens of meV in a covalent semiconductor, by up to several tenths of an eV in an oxide, and by 1 to 4 eV where molecular ions or separate groups, such as NO₂⁻ or VO₄³⁻, hold them.", "Coordinates of k are in the reciprocal axes of the conventional cell."], "values": {"band_gap_eV": 6.88, "gap_type": "indirect", "valence_top_at": "zone-boundary point k = (0.5, 0.5, 0)", "conduction_bottom_at": "Γ", "least_direct_gap_eV": 7.07, "least_direct_gap_at": "Γ", "numerical_error_eV": 0.25, "quasiparticle_weight_at_valence_top": 0.79, "quasiparticle_weight_at_conduction_bottom": 0.85, "gap_between_the_same_states_in_r²SCAN_eV": 4.96, "gap_between_the_same_states_with_bare_exchange_eV": 15.9, "band_gap_with_spin_orbit_eV": 6.76, "least_direct_gap_with_spin_orbit_eV": 6.88}, "structure": {"cell": {"a": 9.06, "c": 10.428}, "sites": [["Lu", "18f", 0.0418, 0.2679, 0.2034], ["Al", "3a", 0, 0, 0], ["Al", "3b", 0, 0, 0.5], ["O", "18f", 0.0274, 0.1818, 0.8888], ["O", "18f", 0.0272, 0.1975, 0.4028]], "relaxed_in": "r²SCAN", "starting_structure": "a calculated one from the Materials Project"}, "ground_state": {"method": "r²SCAN", "program": "dft", "energy_above_hull_meV_per_atom": 33, "band_gap_eV": 4.96, "magnetic_order": "none"}, "notes_on_the_results": {"notes": ["On 32 k-points, with the screening and the empty bands cut off at 100 eV, G₀W₀'s gap is an unconverged 6.62 eV between the two states that form the edges with the basis correction, but before the bands mix. Extrapolating the mesh, from 8 and 32 points, changes that by 0.00 eV. The DFT code's own correction for the incomplete basis, taken from two further runs on that finer mesh, one without it and one with it and with the program's own choice of bands and screening cutoff, changes it by +0.56 eV. The self-energy's off-diagonal terms, which let the bands mix, are from one more run on that mesh, and change the gap by −0.30 eV. The numerical error is about ±0.25 eV, mostly from the basis. The basis's share of that error isn't measured for this crystal, but is taken as 40% of the correction, and at least 0.25 eV. That of the mixing isn't estimated, and is left out.", "Where r²SCAN mixes Lu's filled 4f levels into the valence top, the off-diagonal terms can undo part of that and raise the top, though no second code has checked by how much.", "The weights Z, the gaps between the same states and any remark on the bands' order are for the states before they mix.", "The compact f levels of Lu converge very slowly with the basis in GW, so where they form a band edge, the gap rests on the DFT code's correction for that basis, and may be off by a few tenths of an eV. Its accuracy isn't established for Lu, where the error may be larger.", "The quasiparticle equation is linearised, but for the off-diagonal terms' effect, which is the difference between its roots with and without them. The weights Z are from the runs without the basis correction.", "The DFT code gives the quasiparticle levels and their correction for the basis, and our own scripts extrapolate them in k-points and interpolate them onto a denser mesh of k-points."]}, "run_times": {"this_property": ["G₀W₀@r²SCAN quasiparticle energies with their ground state (20 atoms, 2×2×2 k-mesh, 675 bands, 100 eV screening cutoff): 39 s on 4 vCPUs (Intel Xeon).", "G₀W₀@r²SCAN quasiparticle energies with their ground state (20 atoms, 32 k-points, 675 bands, 100 eV screening cutoff): 84 s on 16 vCPUs (Intel Xeon).", "r²SCAN single point with band energies (20 atoms, 54 k-points, bands at 4 k-points): 11 s on 4 vCPUs (Intel Xeon 6975P-C).", "G₀W₀@r²SCAN quasiparticle energies without the basis correction, with their ground state (20 atoms, 32 k-points, 675 bands, 100 eV screening cutoff): 7.6 min on 4 vCPUs (Intel Xeon).", "G₀W₀@r²SCAN quasiparticle energies with the basis correction, with their ground state (20 atoms, 32 k-points, 515 bands, 100 eV screening cutoff): 8.8 min on 4 vCPUs (Intel Xeon).", "G₀W₀@r²SCAN quasiparticle energies with the basis correction and off-diagonal terms, with their ground state (20 atoms, 32 k-points, 515 bands, 100 eV screening cutoff): 4.5 min on 4 vCPUs (Intel Xeon).", "r²SCAN+SOC single point with band energies (20 atoms, 54 k-points, with a search for the band edges over many further k-points): 15 s on 16 vCPUs (Intel Xeon 6975P-C).", "Together these used 1.9 vCPU-hours."]}}